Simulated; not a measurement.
{"formula": "EuSe2", "space_group": "I4/mcm", "property": "relaxed structure and ground state", "method": {"name": "LDA", "program": "dft", "in_general": "The crystal is relaxed with density functional theory in a plane-wave PAW code, using LDA, the local density approximation, with spin. DFT starts from a learned potential's guess (PET-MAD or PET-OMat) where that lies near the starting structure, and from the starting structure too where the guess goes far. A few collinear magnetic orders are tried wherever a moment survives, and the relaxation keeps the starting symmetry unless such an order lowers it. All this is at 0 K, for perfectly ordered crystals, without zero-point energy, spin–orbit coupling, a Hubbard U or long-range dispersion forces.", "caveats": ["The ground state's runs didn't search the filling of the open d or f shell, so a state of lower energy, perhaps with a gap, may have been missed.", "Its PAW files were made for PBE, and in tests two programs' LDA formation energies typically differed by 0.01 eV per atom, and by 0.02 in oxides."]}, "caution": "Some of these results are doubtful; see the notes after them.", "structure": {"cell": {"a": 6.177, "c": 7.392}, "sites": [["Eu", "4a", 0, 0, 0.25], ["Se", "8h", 0.1422, 0.6422, 0]], "relaxed_in": "LDA", "starting_structure": "a calculated one from the Alexandria database", "before_relaxation": {"space_group": "I4/mcm", "cell": {"a": 6.371, "c": 7.768}, "sites": [["Eu", "4a", 0, 0, 0.25], ["Se", "8h", 0.1379, 0.6379, 0]]}}, "values": {"volume_Å3_per_atom": 23.5, "density_g_per_cm3": 7.3, "formation_energy_eV_per_atom": -1.445, "band_gap_eV": 0.0, "magnetic_order": "antiferromagnetic", "net_spin_moment_μB_per_formula_unit": 0.0, "largest_atomic_spin_moment_μB": 6.64}, "notes_on_the_results": {"notes": ["Relaxed EuSe₂: space group I4/mcm, 6 atoms in the primitive cell, 23.50 Å³ per atom, 7.30 g/cm³", "Neighbours: Eu has 8 Se at 3.01 Å and 2 Eu at 3.70 Å [EuSe₈ square antiprism]. Se has 1 Se at 2.48 Å and 4 Eu at 3.01 Å.", "Formation energy: −1.445 eV per atom, from bcc Eu (space group Im-3m, antiferromagnetic in LDA) and trigonal Se (space group P3_121).", "Magnetism: antiferromagnetic, with no net moment. Spins are parallel out to 3.70 Å, and opposed in half of the Eu–Eu pairs at 4.37 Å and in half at 5.72 Å. The spins form alternating (110) layers, 4.4 Å apart. The pairs that Se bridges at over 140° are Eu–Se–Eu at 5.72 Å (144°), half opposed. The moments within atomic spheres, whose radii are about 0.4 of each atom's shortest bond and so grow with it, are Eu ±6.64; Se ±0.04 and 0.00 μB.", "This is the lowest state found from eight collinear starts. On the structure relaxed from parallel spins, rougher runs with fewer k-points give the states these energies in meV per Eu, by the share of Eu–Eu pairs that are opposed: this order (none at 3.70 Å, half at 4.37 Å and half at 5.73 Å), −4.7; none at 3.70 Å, all at 4.37 Å and all at 5.73 Å, −1.4; all at 3.70 Å, half at 4.37 Å and half at 5.73 Å, −0.1; parallel, 0. With each relaxed and with the full k-points, this state lies 5.9 meV per Eu below parallel spins. The list leaves out further states, from +0.2 up.", "Band gap (LDA): none, as the valence and conduction bands overlap, by at least 0.17 eV. The density of states at the Fermi level, averaged over about 0.1 eV, is 0.37 per eV per atom. But LDA puts europium's filled 4f states too high, which often closes a gap. The electrons here nearly fill whole bands, so the real crystal may well be a semiconductor."], "on_the_method": {"caveats": ["The density of states at the Fermi level, averaged over about 0.1 eV, is 0.37 per eV per atom. But LDA puts europium's filled 4f states too high, which often closes a gap."]}}, "run_times": {"this_calculation": ["The learned potential PET-OMat, first guess at the structure, which DFT may not use (6 atoms): 10 s on 4 vCPUs (AMD EPYC).", "LDA single point, 11 runs (spin-polarised): from 6 s (6 atoms, 75 k-points) to 24 s (24 atoms, 64 k-points, light settings) on 4 vCPUs, summing to 2.7 min.", "LDA single point, 2 runs (12 atoms, spin-polarised): 8 s (108 k-points, light settings) and 18 s (360 k-points) on 16 vCPUs.", "LDA relaxation (6 atoms, 7×7×7 k-mesh, spin-polarised, 6 steps): 16 s on 4 vCPUs (AMD EPYC).", "LDA relaxation (12 atoms, 360 k-points, spin-polarised, 4 steps): 37 s on 16 vCPUs (Intel Xeon).", "LDA single point with band energies (12 atoms, 360 k-points, bands at 172 k-points, spin-polarised): 34 s on 16 vCPUs (Intel Xeon).", "Together these used 39 vCPU-minutes."]}}